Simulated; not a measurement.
{"formula": "In2Ga2Sn", "space_group": "C2/m", "property": "relaxed structure and formation energy", "method": {"name": "r²SCAN", "program": "dft", "known_error": "On alloys and other crystals with few anions or none in our tests, it missed measured formation enthalpies by 0.05 eV per atom and volumes by 1.5% on average. Its competing phases and elements may have used any of our builds. Put on one zero, their energies agreed within 0.13 meV per atom in nine of ten, but about one magnetic run in fifty ended in another state."}, "notes": ["The values with spin–orbit coupling rest on a further run, with no atom moved. All the others leave it out.", "The hull is built from a list of measured and predicted phases of these elements, in the same method. Most of those were relaxed by a learned potential and then loosely by DFT, which in a few left the potential's cell as it was.", "The states at the Fermi level are averaged over about 0.1 eV.", "The formation energy is relative to tetragonal In, α-Ga and grey Sn.", "Our list of phases has no other structure of this formula, so none was compared.", "r²SCAN puts grey tin, the reference for Sn, about 0.1 eV per atom too far below white tin, the metal (against the real difference in Mehl et al., arXiv:2010.07168). So a metal's formation energy can be about 0.1 eV too high for each Sn atom, as our fit to measured intermetallics also finds, with a wide scatter. That changes its energy above the hull only where elemental Sn is a competing phase."], "structure": {"cell": {"a": 17.367, "b": 4.161, "c": 3.288, "beta": 88.74}, "sites": [["In", "4i", 0.3919, 0, 0.5272], ["Ga", "4i", 0.2279, 0, 0.2468], ["Sn", "2a", 0, 0, 0]], "relaxed_in": "r²SCAN", "before_relaxation": {"source": "a calculated one from the Alexandria database", "space_group": "C2/m", "cell": {"a": 17.32, "b": 4.166, "c": 3.388, "beta": 95.82}, "sites": [["In", "4i", 0.3883, 0, 0.4201], ["Ga", "4i", 0.2123, 0, 0.1958], ["Sn", "2a", 0, 0, 0]]}}, "values": {"formation_energy_eV_per_atom": 0.114, "energy_above_hull_meV_per_atom": 114, "cohesive_energy_eV_per_atom": 2.63, "band_gap_eV": 0.0, "states_at_fermi_level_per_eV_per_atom": 0.39, "unenhanced_sommerfeld_coefficient_mJ_per_K2_per_mol_of_atoms": 0.91, "density_g_per_cm3": 6.82, "volume_Å3_per_atom": 23.75, "magnetic_order": "none", "formation_energy_with_spin_orbit_eV_per_atom": 0.115, "band_gap_with_spin_orbit_eV": 0.0, "states_at_fermi_level_with_spin_orbit_per_eV_per_atom": 0.38, "dimensions_of_bonding": 3, "is_polar": false, "nearest_neighbours_Å": {"Ga–Ga": 2.74, "In–Ga": 3.01, "In–Sn": 3.22}, "neighbours": {"In": "3 Ga (1 at 3.01 and 2 at 3.02 Å), 4 Sn (2 at 3.22 and 2 at 3.27 Å) and 2 In at 3.29 Å", "Ga": "6 Ga (2 at 2.74, 2 at 2.78 and 2 at 3.29 Å) and 3 In (1 at 3.01 and 2 at 3.02 Å)", "Sn": "8 In (4 at 3.22 and 4 at 3.27 Å) and 2 Sn at 3.29 Å"}, "lowest_mixture_of_other_formulas": [{"formula": "Ga", "share_of_atoms": 0.4}, {"formula": "In", "share_of_atoms": 0.4}, {"formula": "Sn", "share_of_atoms": 0.2}], "energy_above_that_mixture_meV_per_atom": 114}, "notes_on_the_results": {"notes": ["DFT reaches this structure both by itself and after a learned potential has taken the relaxation's first steps. No distortion of lower symmetry was looked for, except any that an order of spins or orbitals brings, so the crystal may be unstable against one.", "No moments survive from a start with parallel spins."]}, "run_times": {"relaxation_and_ground_state": ["The learned potential PET-MAD, first guess at the structure, which DFT may not use (5 atoms): 13 s on 4 vCPUs (AMD EPYC).", "r²SCAN single point, 5 runs (5 atoms): from 10 s (288 k-points, light settings) to 19 s (720 k-points) on 4 vCPUs (Intel Xeon), summing to 74 s.", "r²SCAN relaxation, 3 runs (5 atoms): from 7 s (324 k-points, 7 steps) to 17 s (720 k-points, 10 steps) on 16 vCPUs, summing to 35 s.", "r²SCAN relaxation (5 atoms, 128 k-points, 8 steps): 25 s on 4 vCPUs (Intel Xeon).", "r²SCAN single point with band energies (5 atoms, 384 k-points, bands at 484 k-points): 7 s on 16 vCPUs (Intel Xeon).", "r²SCAN single point with density of states (5 atoms, 192 k-points, 1,536-point k-mesh for the density of states): 11 s on 16 vCPUs (Intel Xeon).", "r²SCAN+SOC single point with density of states (5 atoms, 192 k-points, 1,536-point k-mesh for the density of states): 44 s on 16 vCPUs (Intel Xeon).", "Together these used 33 vCPU-minutes."]}}